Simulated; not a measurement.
{"formula": "La3PdGe3", "space_group": "C2/m", "property": "relaxed structure and formation energy", "method": {"name": "r²SCAN", "program": "dft", "known_error": "On alloys and other crystals with few anions or none in our tests, it missed measured formation enthalpies by 0.05 eV per atom and volumes by 1.5% on average. Its competing phases and elements may have used any of our builds. Put on one zero, their energies agreed within 0.13 meV per atom in nine of ten, but about one magnetic run in fifty ended in another state."}, "notes": ["The hull is built from a list of measured and predicted phases of these elements, in the same method. Most of those were relaxed by a learned potential and then loosely by DFT, which in a few left the potential's cell as it was.", "In our tests the cohesive energies of 22 transition metals missed by 0.4 eV per atom on average, and a compound carries its elements' errors in proportion.", "The states at the Fermi level are averaged over about 0.1 eV.", "A label such as La1 counts that element's sites, in the structure's order.", "The formation energy is relative to double hcp La, fcc Pd (ferromagnetic in r²SCAN, unlike the real metal; the moments lower that metal by about 10 meV per Pd atom) and diamond Ge.", "r²SCAN can give a metal moments that are too large, or that the real one lacks, and can choose the wrong order."], "caution": "Some of these results are doubtful; see the notes after them.", "values": {"formation_energy_eV_per_atom": -0.978, "energy_above_hull_meV_per_atom": 10, "cohesive_energy_eV_per_atom": 4.91, "band_gap_eV": 0.0, "states_at_fermi_level_per_eV_per_atom": 0.31, "unenhanced_sommerfeld_coefficient_mJ_per_K2_per_mol_of_atoms": 0.74, "density_g_per_cm3": 6.93, "volume_Å3_per_atom": 25.36, "magnetic_order": "antiferromagnetic", "kind_of_order_is_decided_in_this_method": false, "net_moment_μB_per_formula_unit": 0.0, "dimensions_of_bonding": 3, "is_polar": false, "nearest_neighbours_Å": {"Ge–Ge": 2.5, "Pd–Ge": 2.58, "La–Ge": 3.08}, "neighbours": {"La1": "7 Ge at 3.20 to 3.40 Å, 4 Pd (3 at 3.28 and 1 at 3.29 Å) and 1 La at 3.90 Å", "La2": "7 Ge at 3.18 to 3.28 Å and 6 La at 3.82 to 3.95 Å", "La3": "6 Ge at 3.08 to 3.27 Å, 2 Pd at 3.10 Å and 4 La (1 at 3.86, 2 at 3.87 and 1 at 3.90 Å)", "Pd": "3 Ge (2 at 2.58 and 1 at 2.65 Å) and 6 La (2 at 3.10, 3 at 3.28 and 1 at 3.29 Å)", "Ge1": "1 Ge at 2.50 Å, 2 Pd at 2.58 Å and 6 La at 3.08 to 3.40 Å", "Ge2": "2 Ge at 2.64 and 2.66 Å (107° apart) and 7 La at 3.17 to 3.28 Å", "Ge3": "1 Ge at 2.64 Å, 1 Pd at 2.65 Å (Ge–Ge–Pd 103°) and 7 La at 3.21 to 3.36 Å"}, "lowest_mixture_of_other_formulas": [{"formula": "La3Pd2Ge3", "space_group": "Cmcm", "share_of_atoms": 0.381, "formation_energy_eV_per_atom": -1.009, "structure_is_from": "Alexandria"}, {"formula": "La4Ge3", "space_group": "I-43d", "share_of_atoms": 0.333, "formation_energy_eV_per_atom": -0.974, "structure_is_by_analogy": true}, {"formula": "La2PdGe3", "space_group": "Fmmm", "share_of_atoms": 0.286, "formation_energy_eV_per_atom": -0.979, "structure_is_from": "Alexandria"}], "energy_above_that_mixture_meV_per_atom": 10}, "structure": {"cell": {"a": 11.266, "b": 4.471, "c": 15.242, "beta": 112.36}, "sites": [["La", "4i", 0.0858, 0, 0.3993], ["La", "4i", 0.1019, 0, 0.9245], ["La", "4i", 0.2624, 0, 0.223], ["Pd", "4i", 0.2197, 0, 0.6313], ["Ge", "4i", 0.3867, 0, 0.4414], ["Ge", "4i", 0.3894, 0, 0.925], ["Ge", "4i", 0.4473, 0, 0.773]], "relaxed_in": "r²SCAN", "before_relaxation": {"source": "a guess, made by putting other elements into a known structure and scaling its cell", "space_group": "C2/m", "cell": {"a": 11.232, "b": 4.514, "c": 14.604, "beta": 109.83}, "sites": [["La", "4i", 0.0287, 0, 0.3787], ["La", "4i", 0.1008, 0, 0.9224], ["La", "4i", 0.2405, 0, 0.2268], ["Pd", "4i", 0.2576, 0, 0.6], ["Ge", "4i", 0.3733, 0, 0.4523], ["Ge", "4i", 0.377, 0, 0.9242], ["Ge", "4i", 0.4691, 0, 0.768]]}}, "notes_on_the_results": {"notes": ["DFT reaches this structure both by itself and after a learned potential has taken the relaxation's first steps. No distortion of lower symmetry was looked for, except any that an order of spins or orbitals brings, so the crystal may be unstable against one.", "The crystal's relaxation moved far from the starting structure.", "Another structure of this formula, one from Alexandria in space group Imm2, lies 33 meV per atom above the crystal.", "The magnetic order is undecided, since the lowest states are too close to rank with confidence."]}, "run_times": {"relaxation_and_ground_state": ["The learned potential PET-MAD, first guess at the structure, which DFT may not use (14 atoms): 12 s on 4 vCPUs (AMD EPYC).", "r²SCAN single point, 2 runs (14 atoms, 36 k-points, spin-polarised): 44 to 48 s each on 4 vCPUs (Intel Xeon).", "r²SCAN single point, 17 runs: from 10 s (14 atoms, 120 k-points, spin-polarised, light settings) to 2.9 min (28 atoms, 192 k-points, spin-polarised) on 16 vCPUs, summing to 17 min.", "r²SCAN relaxation, 2 runs (14 atoms, spin-polarised): 26 s (120 k-points, 5 steps) and 37 s (48 k-points, 8 steps) on 16 vCPUs.", "r²SCAN single point with band energies (28 atoms, 192 k-points, bands at 122 k-points, spin-polarised): 5.2 min on 16 vCPUs (Intel Xeon).", "Together these used 6.2 vCPU-hours."]}}